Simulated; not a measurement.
{"material": "amorphous Si₈₁Al₁₂Y₇ oxynitride with 66% N", "nominal_atomic_percent": {"Al": 4.93, "N": 38.87, "O": 20.02, "Si": 33.3, "Y": 2.88}, "how_its_cells_were_made": "The learned potential PET-MAD-S 1.6 cooled 6 melts of about 101 atoms (starting temperature 3700 to 4100 K) at 82 to 90 K/ps, with its pressure corrected to DFT's, to 45% of their starting temperature, and then to 300 K in a few ps. VASP, in r²SCAN+rVV10 without spin, then relaxed each glass's atoms and volume at 0 K. Springs kept the hot anions from pairing. So fast a quench leaves more disorder than a real glass has, and the composition may really crystallise or unmix.", "cell": "Number 1 of 6. One cell's values scatter about the glass's.", "atoms_in_the_cell": {"Al": 5, "N": 40, "O": 20, "Si": 34, "Y": 3}, "structure": {"method": "A learned potential's quench, last relaxed in r²SCAN+rVV10 by our DFT code.", "cubic_cell_side_angstrom": 10.548, "positions_angstrom": {"Al": [[3.92, 9.62, 0.5], [7.05, 9.43, 4.76], [0.11, 7.67, 7.08], [0.52, 5.99, 9.67], [1.96, 7.46, 1.81]], "N": [[4.33, 7.29, 7.08], [5.0, 1.86, 1.77], [6.93, 7.6, 0.6], [1.04, 5.76, 0.83], [3.37, 9.92, 5.89], [9.78, 6.69, 5.78], [1.33, 3.65, 2.55], [1.45, 8.0, 5.87], [3.25, 0.7, 10.31], [10.16, 9.04, 4.17], [7.11, 2.49, 7.79], [2.07, 8.79, 0.51], [3.77, 3.14, 3.86], [7.32, 3.09, 5.01], [3.59, 6.94, 4.86], [4.7, 2.91, 9.46], [7.05, 7.84, 5.86], [8.25, 0.31, 5.21], [2.07, 0.98, 2.68], [9.76, 2.41, 3.97], [9.66, 9.2, 7.1], [5.62, 0.16, 4.35], [7.6, 8.89, 3.09], [1.8, 2.48, 5.13], [3.62, 3.78, 1.01], [6.94, 4.61, 9.7], [9.35, 3.33, 9.32], [9.72, 3.01, 6.62], [3.22, 6.09, 2.19], [3.1, 4.55, 6.47], [9.53, 10.36, 1.59], [1.54, 2.69, 8.11], [6.5, 7.11, 8.47], [5.41, 9.8, 1.66], [7.43, 1.36, 2.7], [0.75, 6.73, 3.22], [7.79, 5.14, 6.92], [9.26, 6.17, 9.93], [9.51, 7.64, 1.55], [4.44, 1.96, 6.61]], "O": [[8.83, 8.86, 9.65], [7.67, 1.52, 0.03], [4.85, 5.96, 10.36], [0.81, 7.49, 8.79], [2.88, 4.94, 9.21], [4.69, 8.54, 9.93], [5.33, 4.57, 7.72], [7.73, 5.7, 4.29], [2.66, 9.14, 8.28], [0.32, 0.59, 5.75], [9.77, 2.33, 1.33], [6.04, 4.25, 2.8], [2.97, 8.52, 2.94], [5.38, 5.0, 5.23], [0.55, 10.1, 9.27], [9.04, 0.82, 8.55], [0.64, 4.96, 8.15], [5.45, 7.38, 2.9], [9.44, 4.77, 2.24], [5.74, 9.77, 6.96]], "Si": [[4.72, 3.37, 2.47], [8.1, 6.45, 5.72], [8.11, 1.71, 4.23], [8.54, 1.16, 1.42], [9.64, 10.02, 5.61], [6.37, 8.41, 2.04], [4.22, 5.86, 6.0], [5.91, 8.06, 7.12], [9.55, 9.85, 8.62], [6.7, 5.42, 8.23], [9.2, 9.03, 2.61], [10.28, 6.18, 2.02], [0.3, 7.43, 4.66], [5.81, 0.58, 2.65], [1.64, 8.79, 9.43], [2.21, 2.45, 3.42], [8.56, 7.6, 0.12], [10.19, 3.34, 2.58], [3.91, 7.16, 3.27], [8.0, 3.44, 6.55], [0.14, 2.22, 5.41], [4.13, 2.02, 0.3], [8.14, 2.04, 9.11], [2.27, 4.84, 1.7], [8.52, 4.71, 9.87], [3.38, 3.08, 5.55], [5.42, 2.89, 7.87], [2.23, 4.24, 7.9], [4.87, 0.19, 5.85], [4.26, 4.52, 10.04], [10.53, 3.34, 8.08], [3.15, 8.17, 6.08], [5.7, 7.32, 9.98], [6.63, 4.53, 4.29]], "Y": [[1.02, 0.59, 0.85], [1.88, 10.02, 4.21], [2.71, 0.69, 7.96]]}}, "density": {"method": "The volume that VASP's r²SCAN+rVV10 gave after the learned potential's quench.", "known_error": "It was 4% from the measured density (root mean square) in 45 oxide glasses and dense films.", "g_per_cm3": 3.17}, "thermal_conductivity": {"method": "Calculated by the harmonic theory of Allen and Feldman, in r²SCAN+rVV10 without spin, by our plane-wave PAW DFT code. That relaxed the cell's atoms again at its volume, to 0.003 eV/Å, and found its force constants by perturbation theory, at 500 eV and Γ. They were interpolated to 4×4×4 wavevectors, with the long-ranged forces of the Born charges. A mode's diffusivity sums its couplings to the others by the heat flux, and we gave that sum's delta function a Gaussian's standard deviation of 1.7 meV, which is four spacings of the lower half of the modes. The modes have Bose–Einstein statistics, and the structure is frozen at every temperature. Anharmonicity, the long free paths of sound waves, any electrons' heat and a film's interfaces are left out.", "known_error": "It usually reads low, and it failed its check on films. For about 55 bulk oxide glasses at room temperature, it gave a median 0.8 of the measured value, and 0.65 to 1.1 for eight in ten. About a quarter of those were measured as diffusivities, which we multiplied by our own heat capacities. For 19 oxide and nitride films the median was 0.8 too, but that range was 0.5 to 1.6, and it predicted the changes between one laboratory's films no better than assuming none. In–Zn and In–Ga–Zn oxides read 0.45 to 0.75, and no oxide of Hf or Zr could be checked. Other temperatures are nearly unchecked, and the cold values can be much lower still, as Si₃N₄'s was at 100 K.", "cautions": ["Some of these results are doubtful; see the notes after them."], "at_300_k_w_per_m_k": 1.19, "along_x_y_and_z_at_300_k_w_per_m_k": [1.17, 1.2, 1.21], "by_temperature_w_per_m_k": {"100 K": 0.443, "150 K": 0.712, "200 K": 0.92, "250 K": 1.08, "300 K": 1.19, "400 K": 1.35, "500 K": 1.45, "600 K": 1.51}, "notes_on_the_results": {"cautions": ["In this cell, halving or doubling the Gaussian changes the value at 100 K by 11%."]}}, "dielectric_response": {"method": "Perturbation theory in r²SCAN+rVV10 by our DFT code, on a shifted 2×2×2 mesh, with the ions' part from the harmonic modes at Γ. One soft mode can dominate that part in a cell.", "known_error": "These weren't themselves checked against measurements. In 356 oxide cells both constants were a median 2% above those of a method in VASP, whose static constant erred by about 25% against measured oxides. That one was 1.6 to 1.8 times too high for five of nine films with much La or Zr, and only 0.4 to 0.6 of the four highest measured constants, those of Nb₂O₅, SrTa₂O₆, LaLuO₃ and a bismuth borate.", "electronic_dielectric_constant": 3.7, "static_dielectric_constant": 8.42, "mean_born_charges_e": {"Al": 2.77, "N": -2.38, "O": -2.02, "Si": 3.27, "Y": 3.57}}, "run_times": ["r²SCAN+rVV10 relaxation, perturbation theory with a field and Allen–Feldman sums in our DFT code (102 atoms): 368 s on 16 vCPUs (AMD EPYC)."]}